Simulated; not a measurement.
{"formula": "YbS", "space_group": "Fm-3m", "property": "relaxed structure and ground state", "method": {"name": "PBE+D3", "program": "dft", "in_general": "The crystal is relaxed with density functional theory in a plane-wave PAW code, using PBE+D3, with spin. That is PBE, a GGA functional, with the D3(BJ) correction for dispersion forces. DFT starts from a learned potential's guess (PET-MAD or PET-OMat) where that lies near the starting structure, and from the starting structure too where the guess goes far. A few collinear magnetic orders are tried wherever a moment survives, and the relaxation keeps the starting symmetry unless such an order lowers it. All this is at 0 K, for perfectly ordered crystals, without zero-point energy, spin–orbit coupling or a Hubbard U."}, "caution": "Some of these results are doubtful; see the notes after them.", "structure": {"cell": {"a": 5.491}, "sites": [["Yb", "4a", 0, 0, 0], ["S", "4b", 0.5, 0.5, 0.5]], "relaxed_in": "PBE+D3", "starting_structure": "a measured one from the Crystallography Open Database", "before_relaxation": {"space_group": "Fm-3m", "cell": {"a": 5.677}, "sites": [["Yb", "4a", 0, 0, 0], ["S", "4b", 0.5, 0.5, 0.5]]}}, "values": {"volume_Å3_per_atom": 20.69, "density_g_per_cm3": 8.23, "formation_energy_eV_per_atom": -2.259, "band_gap_eV": 0.0, "magnetic_order": "none"}, "measured": ["Measured at an unlisted temperature: a = 5.677 Å (Valence Instab. Relat. Narrow-Band Phenom., Proc. Int. Conf., page 61, 1977; COD 1538573). The relaxed volume is 9.5% smaller."], "notes_on_the_results": {"notes": ["Relaxed YbS: space group Fm-3m, 2 atoms in the primitive cell, 20.69 Å³ per atom, 8.23 g/cm³", "Neighbours: Yb has 6 S at 2.75 Å [YbS₆ octahedron]. S has 6 Yb at 2.75 Å. The shortest Yb–Yb distance is 3.88 Å.", "Formation energy: −2.259 eV per atom, from fcc Yb (space group Fm-3m) and orthorhombic S₈ (space group Fddd).", "Magnetism: no moments. No lower state came from starting with parallel spins.", "Band gap (PBE+D3): none, as the valence and conduction bands overlap, by at least 0.17 eV. The density of states at the Fermi level, averaged over about 0.1 eV, is 0.54 per eV per atom. But PBE puts ytterbium's filled 4f states too high, which often closes a gap. The electrons here nearly fill whole bands, so the real crystal may well be a semiconductor."], "on_the_method": {"caveats": ["The density of states at the Fermi level, averaged over about 0.1 eV, is 0.54 per eV per atom. But PBE puts ytterbium's filled 4f states too high, which often closes a gap."]}}, "run_times": {"this_calculation": ["PBE+D3 single point, 4 runs (2 atoms): from 1 s (11×11×11 k-mesh, light settings) to 2 s (11×11×11 k-mesh, spin-polarised, light settings) on 4 vCPUs (Intel Xeon), summing to 6 s.", "PBE+D3 relaxation, 2 runs (2 atoms): 4 s (17×17×17 k-mesh, 2 steps) and 5 s (12×12×12 k-mesh, 5 steps) on 4 vCPUs (Intel Xeon).", "PBE+D3 single point with band energies (2 atoms, 1,024 k-points, bands at 177 k-points): 2 s on 4 vCPUs (Intel Xeon).", "s-dftd3, D3 dispersion energies at several volumes (2 atoms): 1 s on 4 vCPUs (AMD EPYC).", "Together these used 72 vCPU-seconds."]}}